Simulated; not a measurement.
{"material": "amorphous Hf₈₁La₁₉ oxide", "family": "amorphous high-κ oxides", "design": {"base": "Hf", "second": "La", "second_percent": 19, "third": null, "third_percent": 0, "fourth": null, "fourth_percent": 0, "nitrogen": 0}, "nominal_atomic_percent": {"Hf": 27.88, "La": 6.54, "O": 65.58}, "method": "One cell of this glass, which learned potentials quenched from the melt and DFT then relaxed. One cell's values scatter about the glass's. Springs kept the hot anions from pairing. So fast a quench leaves more disorder than a real glass has, and the composition may really crystallise or unmix. VASP then calculated the cells in r²SCAN+rVV10 at one k-point, without spin. A cell counts as relaxed if no force is over 0.15 eV/Å. A learned potential proposes how the ions follow a strain or a field, and directions in which it slides are pinned. That can leave one cell's modulus a fifth too high. The moduli are Voigt's averages, an upper bound. Neighbours are counted within 1.32 times the cation's usual distance to its three nearest anions, and their means are over the cations. The mean bond length averages each kind of bond's median. The formation energy is from the elements' crystals and molecules, whose runs had their own cutoff and k-meshes, with no correction. The electrons' responses are plain r²SCAN's. The spectrum is of independent electrons on a finer mesh, with the empty bands raised by HSE06's shift. Tauc's line is fitted where α is 30,000 to 200,000 per cm, and no gap is given where it ends well below the cells' lowest transitions. The index is at 633 nm, from ε∞ in a finite field, with that spectrum's dispersion.", "check_against_measurements": {"summary": "Against measurements on dense films and bulk glasses of oxides and oxynitrides, this method's mean error, and its root-mean-square error in a change, were: density 1% low and 5% (45 cases); Young's modulus 18% low and 21% (29 cases); index 1% high and 3% (34 cases); dielectric constant κ 3% low and 37% (76 cases); Tauc gap 13% low and 23% (31 cases, and 1 with no value). Over amorphous materials of all sorts, they were 1% high and 2% for 50 bond lengths, and 1% high and 13% for 53 coordination numbers. No formation energy or thermal conductivity was compared.", "properties": {"density": {"bar": "met", "least_change_taken_as_resolved": "12%"}, "Young's modulus": {"bar": "missed, with an error in a change of 21% (23% among films), against a bar of 11% and 64% for predicting no change", "least_change_taken_as_resolved": "26%"}, "refractive index": {"bar": "missed, with an error in a change of 4.1% among films, against a bar of 3.5% and 19% for predicting no change", "least_change_taken_as_resolved": "7%"}, "dielectric constant κ": {"bar": "missed, with an error in a change of 37% (45% among films), against a bar of 15% and 90% for predicting no change", "least_change_taken_as_resolved": "57%"}, "Tauc gap": {"bar": "missed, with an error in a change of 23%, against a bar of 9% and 39% for predicting no change", "least_change_taken_as_resolved": "26%"}, "mean bond length": {"bar": "missed, with an error in a change of 2.7% among films, against a bar of 2% and 22% for predicting no change", "least_change_taken_as_resolved": "4%"}, "mean coordination number": {"bar": "missed, with an error in a change of 13% (15% among films), against a bar of 10% and 69% for predicting no change", "least_change_taken_as_resolved": "17%"}}}, "atoms_in_the_cell": {"Hf": 28, "La": 6, "O": 65}, "density_g_per_cm3": 9.018, "youngs_modulus_gpa": 122.341, "mean_coordination": 6.647, "mean_bond_length_angstrom": 2.18, "formation_energy_ev_per_atom": -3.746, "static_dielectric_constant": 24.128, "refractive_index": 2.099, "tauc_gap_ev": 5.296, "bulk_modulus_gpa": 110.814, "shear_modulus_gpa": 46.482, "electronic_dielectric_constant": 4.278, "hse06_gap_between_levels_at_gamma_ev": 5.064, "failures": [], "structure_from_the_learned_potential": {"cubic_cell_side_angstrom": 10.887, "positions_angstrom": {"Hf": [[10.697, 8.735, 1.024], [8.591, 9.961, 9.292], [8.082, 6.502, 1.076], [10.493, 6.941, 9.099], [6.17, 0.73, 3.407], [4.74, 10.862, 9.308], [8.512, 3.819, 2.883], [3.046, 7.238, 3.24], [5.455, 7.351, 8.848], [8.164, 7.634, 7.017], [0.751, 2.603, 2.578], [1.288, 0.998, 10.335], [2.761, 8.641, 10.815], [4.61, 3.44, 9.045], [7.558, 4.641, 8.571], [4.347, 5.714, 0.42], [0.895, 10.169, 4.485], [1.654, 4.56, 8.668], [9.003, 0.614, 1.729], [6.564, 1.466, 7.401], [10.504, 1.979, 7.793], [5.718, 8.905, 1.263], [6.372, 2.337, 0.572], [2.922, 0.128, 2.191], [4.003, 3.529, 2.927], [8.805, 1.498, 5.053], [9.979, 3.682, 10.713], [0.465, 5.742, 2.18]], "La": [[8.673, 8.535, 3.931], [4.81, 9.189, 5.689], [2.729, 2.214, 6.154], [10.753, 5.518, 5.672], [1.124, 9.686, 7.67], [6.343, 5.215, 5.214]], "O": [[6.658, 6.289, 7.361], [5.383, 9.775, 3.163], [2.321, 1.721, 1.05], [10.3, 9.966, 2.647], [1.394, 10.149, 0.784], [6.84, 0.407, 1.35], [4.037, 10.188, 0.798], [8.413, 2.642, 0.915], [7.202, 8.818, 5.751], [3.558, 7.015, 9.916], [9.396, 7.614, 10.698], [1.062, 6.287, 7.745], [3.267, 4.015, 7.576], [9.214, 10.112, 0.277], [4.266, 1.433, 3.019], [8.154, 0.11, 3.639], [0.668, 3.581, 6.97], [1.347, 6.399, 3.925], [6.465, 3.547, 7.143], [9.237, 3.31, 8.804], [10.372, 0.265, 9.037], [10.589, 4.326, 3.569], [9.181, 5.944, 7.878], [9.734, 1.972, 3.167], [5.516, 5.289, 9.355], [6.59, 1.123, 5.368], [9.512, 4.966, 1.445], [0.208, 5.327, 10.05], [0.908, 8.41, 9.814], [1.473, 7.432, 1.29], [8.69, 6.549, 5.324], [8.394, 3.464, 4.915], [8.171, 5.16, 10.387], [6.646, 2.995, 9.562], [4.504, 7.063, 4.494], [2.231, 3.261, 3.777], [8.604, 1.376, 7.079], [7.111, 0.386, 9.203], [2.388, 10.446, 5.819], [9.72, 8.688, 7.994], [7.416, 5.501, 2.853], [10.695, 0.948, 5.707], [3.335, 5.385, 2.215], [2.776, 10.305, 9.418], [4.043, 7.734, 1.484], [6.741, 2.62, 2.784], [5.297, 9.055, 10.08], [1.408, 0.849, 3.354], [9.928, 7.255, 2.292], [4.703, 1.68, 10.408], [3.14, 4.353, 10.141], [7.328, 8.379, 8.767], [7.547, 8.395, 1.86], [4.705, 3.803, 4.666], [0.893, 4.029, 1.203], [0.712, 2.846, 9.574], [2.424, 9.252, 3.365], [5.164, 3.889, 1.095], [1.553, 1.165, 7.986], [5.468, 10.529, 7.464], [10.697, 8.818, 5.392], [4.287, 7.977, 7.475], [10.634, 1.6, 0.746], [4.511, 1.773, 7.871], [6.114, 6.853, 0.437]]}}, "structure_relaxed_by_dft": {"cubic_cell_side_angstrom": 10.816, "positions_angstrom": {"Hf": [[10.658, 8.643, 0.992], [8.527, 10.143, 9.089], [8.012, 6.427, 1.056], [10.444, 6.94, 9.042], [6.126, 0.757, 3.413], [4.699, 0.03, 9.234], [8.442, 3.745, 2.882], [3.051, 7.15, 3.201], [5.392, 7.341, 8.791], [8.116, 7.666, 6.999], [0.748, 2.532, 2.581], [1.394, 1.016, 10.376], [2.812, 8.621, 10.742], [4.534, 3.456, 8.932], [7.511, 4.653, 8.478], [4.355, 5.666, 0.377], [0.875, 10.044, 4.46], [1.627, 4.554, 8.58], [8.948, 0.531, 1.702], [6.538, 1.545, 7.411], [10.503, 1.926, 7.735], [5.711, 8.957, 1.223], [6.354, 2.207, 0.42], [3.012, 0.034, 2.32], [3.959, 3.462, 2.806], [8.738, 1.393, 5.064], [9.906, 3.62, 10.615], [0.464, 5.661, 2.15]], "La": [[8.615, 8.412, 3.897], [4.757, 9.178, 5.665], [2.719, 2.226, 6.0], [10.693, 5.515, 5.622], [1.176, 9.63, 7.65], [6.244, 5.286, 5.153]], "O": [[6.602, 6.34, 7.341], [5.146, 9.791, 3.111], [2.377, 1.736, 1.222], [10.248, 9.877, 2.616], [1.466, 10.069, 0.861], [6.747, 0.31, 1.367], [4.069, 10.295, 0.752], [8.367, 2.509, 0.837], [7.122, 8.762, 5.679], [3.507, 6.939, 9.843], [9.356, 7.46, 10.669], [1.066, 6.305, 7.681], [3.241, 4.035, 7.459], [9.135, 10.02, 0.174], [4.196, 1.42, 3.249], [8.082, 0.046, 3.634], [0.645, 3.594, 6.912], [1.366, 6.315, 3.896], [6.461, 3.597, 7.003], [9.171, 3.26, 8.683], [10.447, 0.303, 9.061], [10.489, 4.265, 3.545], [9.101, 5.964, 7.85], [9.642, 1.888, 3.165], [5.475, 5.263, 9.264], [6.584, 1.171, 5.361], [9.428, 4.868, 1.427], [0.171, 5.272, 9.95], [0.919, 8.367, 9.811], [1.488, 7.349, 1.303], [8.599, 6.497, 5.32], [8.363, 3.346, 4.912], [8.053, 5.029, 10.341], [6.577, 2.944, 9.339], [4.505, 7.037, 4.491], [2.2, 3.305, 3.739], [8.542, 0.977, 7.227], [6.885, 0.496, 9.461], [2.401, 10.307, 5.771], [9.669, 8.698, 7.992], [7.355, 5.446, 2.847], [10.626, 0.923, 5.728], [3.348, 5.351, 2.152], [2.713, 10.301, 9.389], [4.044, 7.758, 1.476], [6.682, 2.555, 2.685], [5.088, 8.98, 10.014], [1.46, 0.835, 3.445], [9.869, 7.165, 2.279], [4.54, 1.757, 10.29], [3.092, 4.337, 10.054], [7.255, 8.503, 8.708], [7.486, 8.341, 1.864], [4.701, 3.819, 4.512], [0.872, 3.951, 1.173], [0.74, 2.802, 9.505], [2.376, 9.119, 3.376], [5.175, 3.819, 0.995], [1.617, 1.198, 7.82], [5.571, 10.491, 7.445], [10.573, 8.725, 5.393], [4.166, 8.032, 7.473], [10.616, 1.523, 0.792], [4.485, 1.764, 7.764], [6.086, 6.865, 0.341]]}}, "run_times": ["melt and quench on the learned potential PET-MAD-S 1.6 (with VASP's single points, to correct its pressure), 6 runs (96 to 104 atoms): 5,334 to 9,306 s each on 4 vCPUs (AMD EPYC, Intel Xeon).", "r²SCAN+rVV10 relaxation in VASP, 6 runs (96 to 104 atoms): 430 to 1,486 s each on 16 vCPUs (AMD EPYC, Intel Xeon).", "r²SCAN response to a field in VASP, 4 runs (96 to 104 atoms): 1,646 to 3,503 s each on 16 vCPUs (AMD EPYC, Intel Xeon).", "r²SCAN+rVV10 force constants in VASP, 4 runs (96 to 104 atoms): 482 to 1,218 s each on 16 vCPUs (AMD EPYC, Intel Xeon).", "r²SCAN+rVV10 elastic constants in VASP, 6 runs (96 to 104 atoms): 1,103 to 2,516 s each on 16 vCPUs (AMD EPYC, Intel Xeon).", "HSE06 levels in VASP, 4 runs (96 to 104 atoms): 195 to 534 s each on 16 vCPUs (AMD EPYC, Intel Xeon).", "r²SCAN optical spectrum in VASP, 4 runs (96 to 104 atoms): 1,077 to 1,376 s each on 16 vCPUs (AMD EPYC)."]}